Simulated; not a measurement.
{"formula": "SrAg2SnSe2S2", "space_group": "C2", "property": "refractive index and optical absorption", "method": {"name": "r²SCAN+rVV10 by independent particles, moved to HSE06's gap, without excitons, local fields, phonons or spin–orbit coupling", "program": "dft", "known_error": "In our tests on 54 crystals with direct gaps over 1.2 eV, it missed the refractive index measured below the gap by 3% on average, while Abbe numbers were about a quarter too high, and absorption near the edge was often only half the measured."}, "notes": ["The onsets share the error of HSE06's gap. In our tests on 80 compounds of Cu or Ag, HSE06 missed the measured gap by 0.35 eV on average, and was usually too narrow.", "Coordinates of k are in the reciprocal axes of the conventional cell.", "The remaining notes are on the crystal's structure and ground state.", "r²SCAN+rVV10 puts Cu's and Ag's filled d levels too high, so such a compound's gap is typically 0.6 to 1.1 eV too narrow, and can close."], "caution": "Some of these results are doubtful; see the notes after them.", "structure": {"cell": {"a": 10.554, "b": 7.187, "c": 7.034, "beta": 131.59}, "sites": [["Ag", "4c", 0.1876, 0, 0.1737], ["Sr", "2a", 0, 0.4975, 0], ["Sn", "2b", 0, 0.0155, 0.5], ["Se", "4c", 0.1779, 0.803, 0.4721], ["S", "4c", 0.1775, 0.2027, 0.8786]], "relaxed_in": "r²SCAN+rVV10", "starting_structure": "a calculated one from the Open Quantum Materials Database"}, "values": {"refractive_index_at_long_wavelengths": 2.62, "electronic_permittivity": 6.85, "refractive_index_at_589_nm": 2.94, "refractive_index_at_589_nm_by_polarisation": {"perpendicular to the bc plane": 2.68, "along b": 3.05, "along c": 3.06}, "birefringence_at_long_wavelengths": 0.237, "birefringence_at_589_nm": 0.381, "abbe_number": null, "onset_of_direct_absorption_at_1_per_μm_eV": 2.06, "onset_above_band_gap_eV": 1.25, "onset_of_direct_absorption_at_10_per_μm_eV": 2.68, "direct_absorption_at_589_nm_per_μm": 1.2, "efficiency_of_an_ideal_solar_cell_0.5_μm_thick_by_direct_absorption_percent": 7.7}, "ground_state": {"method": "r²SCAN+rVV10", "program": "dft", "energy_above_hull_meV_per_atom": 25, "magnetic_order": "none"}, "notes_on_the_results": {"notes": ["Every transition is moved up by 0.59 eV, which makes the least direct gap 1.39 eV, as in HSE06. The band gap in HSE06 is 0.81 eV, and without phonons nothing is absorbed between the two.", "The transition across r²SCAN+rVV10's least direct gap, at the zone-boundary point k = (1, 0, 0), is weak: its Kane energy 2|p|²/m is 0.05 eV, as a mean over polarisations. The first transition at that point whose mean Kane energy is 1 eV or more lies 1.38 eV higher.", "Direct absorption that is under 1 per μm, but can still matter in a thick piece, begins at the least direct gap of 1.39 eV.", "Some polarisation reaches 1 per μm at 1.90 eV, and at 2.35 eV all of them do, a spread of 0.45 eV. The first polarisation lies at 6° from c and the last nearly perpendicular to the bc plane, 88° apart.", "Up to 8 eV, the mean ε₂, smoothed by 0.1 eV, has 5 peaks, of which the lowest in energy and the most prominent are 3.5 at 2.9 eV, 7.4 at 3.6 eV, 7.4 at 4.7 eV and 8.4 at 6.1 eV.", "Light of 589 nm lies above the direct gap, so the index there is the real part of a complex one, which we haven't tested and which can change fast with the wavelength. The mean index rises by 0.3197 from 656 to 486 nm, for an Abbe number of 6.1, which doesn't count, since the crystal absorbs at or near those wavelengths.", "Sunlight (AM1.5G) offers 53.9 mA/cm² above the band gap of 0.81 eV, of which a film 500 nm thick on a mirror, with no reflection at its front, absorbs 16.8 by direct transitions. With only the radiative loss of a perfect absorber with that gap, a film's efficiency would be 7.7%. With so indirect a gap a real film also absorbs with a phonon's help, as silicon does, and could be far more efficient."]}, "run_times": {"this_property": ["HSE06 single point with band energies (8 atoms, 100 k-points, bands at 2 k-points): 35 s on 16 vCPUs (AMD EPYC).", "HSE06 single point (8 atoms, 100 k-points): 23 s on 16 vCPUs (AMD EPYC).", "r²SCAN+rVV10 single point with independent-particle optics (8 atoms, 180 k-points, 95 bands, k·p interpolation between the k-points): 94 s on 4 vCPUs (AMD EPYC).", "r²SCAN+rVV10 single point with independent-particle optics (8 atoms, 180 k-points, 1 k-point for the optics, 18 empty bands): 51 s on 4 vCPUs (AMD EPYC).", "Together these used 25 vCPU-minutes."]}}